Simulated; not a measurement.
{"formula": "AgCuCdGeSe4", "space_group": "I-4", "property": "point defect", "of": {"defect": "F on Se's site"}, "method": {"name": "HSE06 supercell at one k-point, with the atoms held where r²SCAN+rVV10 left them after a search in PBEsol, and corrected for its size", "program": "VASP 6.6.1, with our DFT code for the band gap and the permittivities, and pydefect 0.10.1 for the correction", "known_error": "Twenty donors' levels were 0.13 eV from measured ones on average, but the eight deeper than 0.1 eV were 0.3 off and the worst 1.2."}, "notes": ["Charges from +1 to −1 were calculated, in a supercell of 48 atoms whose images lie 10.9 Å apart. There, at one mean-value k-point, away from Γ, VASP relaxed eleven defect structures with PBEsol, and then, with r²SCAN+rVV10, the best at each charge that the defect held. A relaxation stops, often at its first step in the second functional, once it is predicted to gain under 4 meV more in the first or 8 meV in the second, and that gain is counted. One that runs out of steps may have up to 50 meV left. The size correction (after Kumagai and Oba) uses a static permittivity of 11.8 to 12.9 by axis, from our DFT code's perturbation theory with r²SCAN. That functional gives this crystal a direct gap of only 0.16 eV, so the permittivity is a rough one, from a coarse k-mesh that avoids the points of high symmetry.", "A shallow level's depth isn't the hybrid's own, since the model takes its mass and permittivity from the study in r²SCAN.", "The remaining notes are on the crystal's structure and ground state.", "r²SCAN+rVV10 puts Cu's and Ag's filled d levels too high, so such a compound's gap is typically 0.6 to 1.1 eV too narrow, and can close."], "caution": "Some of these results are doubtful; see the notes after them.", "values": {"host_band_gap_eV": 0.81, "stable_charges": [1, 0], "transition_levels": [{"charges": "+1/0", "above_valence_band_eV": 0.81, "below_conduction_band_eV": 0.0, "kind": "shallow donor"}]}, "structure": {"cell": {"a": 5.863, "c": 11.303}, "sites": [["Ag", "2a", 0, 0, 0], ["Cu", "2b", 0, 0, 0.5], ["Cd", "2c", 0, 0.5, 0.25], ["Ge", "2d", 0, 0.5, 0.75], ["Se", "8g", 0.2134, 0.2544, 0.6222]], "relaxed_in": "r²SCAN+rVV10", "starting_structure": "a calculated one from the Open Quantum Materials Database"}, "ground_state": {"method": "r²SCAN+rVV10", "program": "our DFT code", "energy_above_hull_meV_per_atom": 13, "magnetic_order": "none"}, "notes_on_the_results": {"notes": ["VASP then ran HSE06 on three of the defect's structures and on the perfect cell, with the atoms held. Those are the states that were stable in r²SCAN or might become so, and the hybrid hasn't tested any other charge. The valence-band top is the perfect cell's highest level, moved by r²SCAN's step from its k-point to the true top, and the gap of 0.8 eV is HSE06's by our DFT code.", "As the Fermi level rises through the gap, the defect's charge goes from +1 to 0. (+1/0) is shallow: no deeper state of its electron was found, and a hydrogen-like model with a calculated band mass of 0.081 free-electron masses binds it by under 0.01 eV. No negative state was found to be stable in the gap (though the crossing (+1/−1) lies only 0.07 eV inside the conduction band).", "Counting from the valence-band top, the study from r²SCAN+rVV10's energies, in the same gap, has (+1/−1) at 0.67 eV.", "At a charge of +1, it has 1 Ge at 1.80 Å, where Se had 1 Cu at 2.39 Å, 1 Ge at 2.39 Å, 1 Ag at 2.61 Å and 1 Cd at 2.67 Å (of which 1 Ag is now 3.29 Å away, 1 Cu is now 3.32 Å away and 1 Cd is now 3.14 Å away), and lies 0.7 Å off the site.", "With so narrow a gap in r²SCAN the bands are far from parabolic, so the band mass is rough, and so is a shallow level's depth. Only the nearest neighbours are listed, so longer bonds may be left out."]}, "run_times": {"this_property": ["Our DFT code, r²SCAN single point, 2 runs (8 atoms): 11 s (4×4×4 k-mesh) and 22 s (200 k-points) on 4 vCPUs (AMD EPYC).", "Our DFT code, r²SCAN single point with band energies, 3 runs (8 atoms): from 16 s (128 k-points, bands at 3 k-points) to 35 s (128 k-points, bands at 97 k-points) on 4 vCPUs (AMD EPYC), summing to 67 s.", "Our DFT code, HSE06 single point with band energies, 2 runs (8 atoms, 75 k-points): 71 s (bands at 3 k-points) and 2.5 min (bands at 1 k-point) on 16 vCPUs.", "Our DFT code, HSE06 single point (8 atoms, 75 k-points): 42 s on 16 vCPUs (AMD EPYC).", "Our DFT code, r²SCAN DFPT permittivity and Born charges with their ground state (8 atoms, 4×4×4 k-mesh): 3.6 min on 16 vCPUs (AMD EPYC).", "Our DFT code, r²SCAN DFPT Γ-point phonons with their ground state (8 atoms, 4×4×4 k-mesh): 11 min on 16 vCPUs (AMD EPYC).", "pydefect, finite-size charge corrections, 13 runs: 2 to 3 s each on 4 vCPUs, summing to 30 s.", "Its runs, timed or not, include those on the perfect crystal, and the semilocal search for the defect's structures."]}}